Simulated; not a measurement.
{"reaction": "AsCl2(NEtMe) → AsCl2 + NEtMe", "what": "Loss of NEtMe from dichloro(ethylmethylamino)arsine as a radical, in the gas", "ligands": {"NEtMe": "ethylmethylamido"}, "about": "Each species is calculated as one uncharged molecule in vacuum, in its lowest form found, whatever its form in a real solid, liquid or vapour. Molecules are chosen to fill series, and some have never been made.", "series": ["Loss of NEtMe from MCl2(NEtMe) as a radical, in the gas", "Loss of X from AsCl2X as a radical, in the gas", "Loss of NEtMe from As(NEtMe)Z2 as a radical, in the gas"], "method": {"program": "The DFT code, in Gaussian basis sets, with all electrons and scalar relativity (X2C).", "structures": "Shapes, conformers and spins were searched with the learned potential OrbMol-v2. The lowest few of each spin were then relaxed in PBE0-D3(BJ), which also gave the harmonic vibrations. That used x2c-TZVPPall on C and H, and the energies' basis on other atoms.", "energies": "Single points on those structures, each with a search for lower electronic states, in x2c-TZVPPall (quadruple zeta from K on) with added diffuse functions, and with no counterpoise correction. Open shells are unrestricted, and so is a singlet where that lowers it. Each species has the spin that is lowest in ωB97M-V, which is the main method. ωB97M(2) is a double hybrid.", "CCSD(T)": "On restricted Hartree–Fock orbitals, in x2c-TZVPPall, plus MP2's change on going to x2c-QZVPPall with added diffuse functions. Hf to Hg instead have cc-pwCVTZ-PP and cc-pwCVQZ-PP, with core potentials. The valence is correlated, with any shells just under it, and the rest is frozen. It isn't extrapolated to a complete basis.", "thermal_terms": "An ideal gas at 1 bar, of rigid rotors with PBE0-D3(BJ)'s unscaled harmonic vibrations. The entropy of modes under about 100 cm⁻¹ is damped by Grimme's formula. Only one conformer counts, so entropies and free energies of floppy molecules are rough. All the methods share these terms, and the spin–orbit shift.", "charges_and_bond_orders": "Intrinsic charges and spin populations come from the DFT code's own form of intrinsic atomic orbitals, and bond orders are Wiberg–Mayer indices in similar orbitals.", "spin_orbit_coupling": "Only degenerate radicals' first-order lowering is counted, from their PBE0 orbitals, or for a free atom from the DFT code's built-in PBE atom."}, "check_against_measurements": "This reaction counts as unchecked, as the check had too few cases like it. On 36 measured main-group bond enthalpies (nearly all to H, halogens or alkyls, and none of them to Ga or In), ωB97M-V is off by a mean of 10 kJ/mol (3.1%), and passes the marks that were set beforehand.", "check_of_the_search": "Of 139 random reactions that were searched again, with 2.5 times the effort and other random starts, 0 of 263 species and 2 of 32 saddles came out over 4 kJ/mol lower. The largest fall in a barrier was 41 kJ/mol (13%). The reaction enthalpies moved by a mean of 0.1 kJ/mol (0.04%). That leaves out 1 whose repeat hadn't ended.", "products_less_reactants": {"enthalpy_at_298_K_kJ_per_mol": {"ωB97M-V": 246.0, "PBE0-D3(BJ)": 239.1, "r²SCAN-D4": 226.5, "ωB97M(2)": 260.6, "CCSD(T)": 254.9}, "agreement": "The 5 values agree on its sign. They span 34 kJ/mol, or 14% of ωB97M-V's.", "its_parts_kJ_per_mol": {"ωB97M-V electronic energy": 258.9, "spin–orbit shift": 0.0, "PBE0-D3(BJ) zero-point energy": -14.6, "heating to 298 K": 1.7}, "PBE0-D3(BJ)_entropy_at_298_K_J_per_mol_K": 190, "ωB97M-V_Gibbs_energy_at_1_bar_kJ_per_mol": {"298 K": 189, "500 K": 150, "700 K": 112}, "D3(BJ)_dispersion's_part_of_PBE0's_value_kJ_per_mol": 17.3}, "the_broken_bond_in_PBE0-D3(BJ)": {"ligand": "NEtMe", "distances_Å": {"As–N": 1.804}, "bond_order": 1.0, "relaxed_force_constant_N_per_m": 324, "ligand's_intrinsic_charge_e": -0.2, "ligand's_Bader_charge_e": -0.4, "electronic_energy_to_part_the_unrelaxed_fragments_kJ_per_mol": 265, "their_relaxation_afterwards_kJ_per_mol": {"the rest": -4, "the ligand": -10}}, "ceilings_on_the_rate": {"method": "A rough ceiling, as no path was searched: the equilibrium constant, times the rate at which the two products would rejoin if every collision of hard spheres 5 Å across did so, and at most kT/h. A barrier to rejoining, a change of spin or the need to line up makes the real rate lower, perhaps by powers of ten. It's the forward rate alone, in the high-pressure limit, so a small molecule at a reactor's pressure can be far slower, and a surface far faster. The rates aren't checked against measurements, and an error of 10 kJ/mol changes one 8-fold at 300 °C. The methods share their entropies, whose error can be tenfold too, and isn't in the spread.", "200 °C": {"log10_of_the_rate_per_s": {"ωB97M-V": -7.4, "PBE0-D3(BJ)": -6.6, "r²SCAN-D4": -5.2, "ωB97M(2)": -9.0, "CCSD(T)": -8.4}, "spread_across_methods_in_powers_of_ten": 3.8, "in_ωB97M-V": {"set_by": "the products' parting", "ΔH_kJ_per_mol": 244, "log10_of_the_prefactor_of_exp(−ΔH/RT)_per_s": 19.6}}, "300 °C": {"log10_of_the_rate_per_s": {"ωB97M-V": -2.7, "PBE0-D3(BJ)": -2.0, "r²SCAN-D4": -0.9, "ωB97M(2)": -4.0, "CCSD(T)": -3.5}, "spread_across_methods_in_powers_of_ten": 3.1, "in_ωB97M-V": {"set_by": "the products' parting", "ΔH_kJ_per_mol": 243, "log10_of_the_prefactor_of_exp(−ΔH/RT)_per_s": 19.5}}, "400 °C": {"log10_of_the_rate_per_s": {"ωB97M-V": 0.6, "PBE0-D3(BJ)": 1.2, "r²SCAN-D4": 2.1, "ωB97M(2)": -0.5, "CCSD(T)": -0.1}, "spread_across_methods_in_powers_of_ten": 2.6, "in_ωB97M-V": {"set_by": "the products' parting", "ΔH_kJ_per_mol": 242, "log10_of_the_prefactor_of_exp(−ΔH/RT)_per_s": 19.4}}}, "species": [{"species": "AsCl2(NEtMe)", "name": "dichloro(ethylmethylamino)arsine", "formula": "C3H8AsCl2N", "spin": "singlet", "starts_relaxed": {"by the learned potential": 32, "by DFT, until clearly higher": 3}, "in_PBE0-D3(BJ)": {"bonds_to_the_centre": [{"ligand": "Cl", "count": 1, "distances_Å": {"As–Cl": 2.18}, "bond_order": 0.89, "relaxed_force_constant_N_per_m": 213, "ligand's_intrinsic_charge_e": -0.3}, {"ligand": "Cl", "count": 1, "distances_Å": {"As–Cl": 2.225}, "bond_order": 0.8, "relaxed_force_constant_N_per_m": 172, "ligand's_intrinsic_charge_e": -0.36}, {"ligand": "NEtMe", "count": 1, "distances_Å": {"As–N": 1.804}, "bond_order": 1.0, "relaxed_force_constant_N_per_m": 324, "ligand's_intrinsic_charge_e": -0.2}], "angles_degrees": {"Cl–As–Cl": [97], "Cl–As–N": [99, 102]}, "centre's_charge_e": {"intrinsic": 0.85, "Bader": 1.42}, "dipole_moment_D": 3.36, "highest_filled_level_eV": -7.28, "orbital_gap_eV": 6.03, "zero_point_energy_kJ_per_mol": 298.2, "entropy_at_298_K_J_per_mol_K": 425, "strongest_harmonic_infrared_bands_[cm⁻¹,km/mol]": [[350, 100], [404, 65], [910, 52], [1021, 61], [1223, 49]], "atoms_Å": "As 0.000 0.000 0.000; Cl -1.563 1.194 -0.941; Cl 0.210 1.219 1.850; C 3.366 -0.529 -2.039; C 2.592 -0.258 -0.763; N 1.403 0.554 -0.990; C 1.660 1.954 -1.246; H 2.733 -1.027 -2.774; H 4.224 -1.169 -1.828; H 3.744 0.393 -2.483; H 2.278 -1.215 -0.329; H 3.241 0.222 -0.018; H 2.255 2.063 -2.155; H 2.200 2.424 -0.414; H 0.722 2.484 -1.396"}}, {"species": "AsCl2", "name": "arsenic dichloride", "formula": "AsCl2", "spin": "doublet", "⟨S²⟩_in_ωB97M-V": 0.753, "starts_relaxed": {"by the learned potential": 8, "by DFT, until clearly higher": 3}, "in_PBE0-D3(BJ)": {"bonds_to_the_centre": [{"ligand": "Cl", "count": 2, "distances_Å": {"As–Cl": 2.158}, "bond_order": 1.02, "relaxed_force_constant_N_per_m": 240, "ligand's_intrinsic_charge_e": -0.25}], "angles_degrees": {"Cl–As–Cl": [101]}, "centre's_charge_e": {"intrinsic": 0.51, "Bader": 0.94}, "centre's_intrinsic_spin_population": 0.87, "dipole_moment_D": 1.55, "highest_filled_level_eV": -6.62, "orbital_gap_eV": 3.27, "zero_point_energy_kJ_per_mol": 5.9, "entropy_at_298_K_J_per_mol_K": 300, "strongest_harmonic_infrared_bands_[cm⁻¹,km/mol]": [[161, 1], [402, 94], [425, 27]], "atoms_Å": "As 0.000 0.000 0.000; Cl -0.636 -0.340 2.035; Cl 1.791 -1.202 -0.069"}}, {"species": "NEtMe", "name": "ethylmethylaminyl radical", "formula": "C3H8N", "smiles": "CC[N]C", "spin": "doublet", "⟨S²⟩_in_ωB97M-V": 0.754}], "run_times": ["search over shapes, conformers and spins, with the learned potential OrbMol-v2, 3 runs (3 to 15 atoms): 11 to 136 s each on 4 vCPUs (AMD EPYC, Intel Xeon).", "PBE0-D3(BJ) relaxations and vibrations, in the DFT code (15 atoms): 302 s on 8 vCPUs (AMD EPYC).", "single points in four functionals, with PBE0's charges and bond orders, in the DFT code (15 atoms): 98 s on 8 vCPUs (AMD EPYC).", "PBE0-D3(BJ) relaxations and vibrations, in the DFT code, 2 runs (3 to 12 atoms): 32 to 106 s each on 4 vCPUs (AMD EPYC).", "single points in four functionals, with PBE0's charges and bond orders, in the DFT code, 2 runs (3 to 12 atoms): 32 to 47 s each on 4 vCPUs (AMD EPYC).", "CCSD(T) in a triple-zeta basis, and MP2 in a quadruple-zeta one, in the DFT code (15 atoms): 290 s on 16 vCPUs (AMD EPYC).", "CCSD(T) in a triple-zeta basis, and MP2 in a quadruple-zeta one, in the DFT code (3 atoms): 23 s on 4 vCPUs (AMD EPYC).", "CCSD(T) in a triple-zeta basis, and MP2 in a quadruple-zeta one, in the DFT code (12 atoms): 94 s on 8 vCPUs (AMD EPYC).", "PBE0-D3(BJ) single points of the two unrelaxed fragments, in the DFT code (3 atoms): 6 s on 4 vCPUs (AMD EPYC)."]}